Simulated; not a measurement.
{"formula": "Ga8SbAs7", "space_group": "F-43m", "property": "barrier to an ion's migration", "of": {"ion": "As", "charge": -3, "mechanism": "vacancy", "path": "the easiest"}, "method": {"name": "r²SCAN in a supercell, on paths from nudged elastic bands in the learned potential PET-MAD", "program": "The DFT code, with UPET 0.3.1 and ASE 3.30 for the paths", "known_error": "Ions with a charge of over 2, whose supercells err more, weren't tested against measurements, but plain r²SCAN missed 15 measured barriers of other vacancies by 0.12 eV on average."}, "notes": ["The values leave out spin–orbit coupling.", "The remaining notes are on the crystal's structure and ground state.", "With spin–orbit coupling a gap in r²SCAN is usually too narrow, so it needn't be nearer the real one than the gap without."], "caution": "Some of these results are doubtful; see the notes after them.", "values": {"barrier_eV": null}, "structure": {"cell": {"a": 11.455}, "sites": [["Ga", "16e", 0.1295, 0.1295, 0.1295], ["Ga", "16e", 0.6247, 0.6247, 0.6247], ["Sb", "4a", 0, 0, 0], ["As", "4b", 0.5, 0.5, 0.5], ["As", "24g", 0.0001, 0.25, 0.25]], "relaxed_in": "r²SCAN", "starting_structure": "an ordered model of a disordered alloy, made by putting other elements into a structure from the Materials Project or the Crystallography Open Database and relaxing it with the learned potential PET-OMat"}, "ground_state": {"method": "r²SCAN", "program": "dft", "energy_above_hull_meV_per_atom": 18, "magnetic_order": "none"}, "notes_on_the_results": {"notes": ["No barrier is given, since with the charge of As as a simple ion, the vacancy's supercell has no gap left, so either that isn't its charge or the supercell is too small.", "The search ran in the learned potential PET-MAD, in a supercell of 64 atoms that repeats every 11.5 Å, with the crystal's lattice held. The vacancy is made by removing As³⁻, against a uniform background charge. A real vacancy may take a lower charge than that.", "As the potential relaxes it, without DFT, the vacancy is lowest at As2. It is 0.67 eV higher at As1.", "Energies are counted from the vacancy's lowest form, and the potential's values, with the same correction for the cell's size, are in brackets. Those come from structures that the potential relaxed and DFT didn't. The vacancy's hops calculated in r²SCAN are one from As2 to As2, of 4.05 Å along ⟨110⟩, with its saddle at 2.19 eV (2.25); another from As2 to As2, of 4.05 Å along ⟨110⟩, at 2.31 eV (2.31).", "The potential's own energies, on structures that it relaxed and DFT didn't, give 2.31 eV. Taken as they stand, DFT's give a path in all three directions at 2.31 eV, which includes +0.04 eV for the cell's size, from structures that the potential relaxed and DFT didn't. That figure fails a check, so it may be far off, and doesn't count as a value.", "In the supercell the potential has 2.27 eV for the saddle that limits its own easiest path, and on the same structures, with no atom moved, a second potential, PET-OMat, has 1.59 eV.", "The remaining notes are on the crystal's structure and ground state.", "Without spin–orbit coupling, a narrow gap in r²SCAN of a compound of Sb, Te, Hg or Tl can be too wide as well as too narrow."]}, "run_times": {"this_property": ["The learned potential PET-MAD, relaxations and nudged elastic bands for a vacancy's hops (63 atoms, at least 3 paths, minima and saddles relaxed again with 255 atoms): 3.2 min on 16 vCPUs (AMD EPYC).", "The learned potential PET-MAD, finite-difference Hessian to precondition DFT's steps, 3 runs (63 atoms): 67 to 68 s each on 4 vCPUs (AMD EPYC), summing to 3.4 min.", "r²SCAN single point, 2 runs (63 atoms, 4 k-points, charged cell): 34 to 38 s each on 4 vCPUs (AMD EPYC).", "r²SCAN single point, 13 runs (63 atoms, 4 k-points, charged cell): 13 to 21 s each on 16 vCPUs (AMD EPYC), summing to 3.6 min.", "Together these used 2.1 vCPU-hours."]}}